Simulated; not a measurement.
{"material": "P6/mmm NbAu₂(11-20) on Pm-3m FeCo(110)", "family": "joints between two conductors", "design": {"substrate": "FeCo", "film": "NbAu2", "fit": 1}, "method": "One abrupt interface between two stoichiometric slabs in vacuum, at 0 K, with the film strained to the substrate. Indices are on the axes of each space group's standard setting. Each crystal was relaxed beforehand in r²SCAN+rVV10 in VASP. The learned potential PET-MAD ranked its faces and endings, and with D3 chose the arrangement, and but for magnetic metals and some other magnets set the film's thinning and inner displacements and each slab's far face, which DFT holds as they are. r²SCAN+rVV10 in our DFT code (PAW, 480 eV, dipole correction) relaxed up to 6 Å on each side of the interface, and the same atoms of each slab alone, for up to three pairs of endings. The values are those of the pair with the highest work of separation less the cost of its two cuts, which is the potential's less what the bare slabs gain in DFT.", "check_against_measurements": {"summary": "The works were compared with published values for 30 pairs. The 6 pairs of solid elements, whose values rest on estimated surface energies, were 0.27 J/m² off (root mean square), but the 24 of a metal on a carbide, nitride or boride, mostly measured as liquid drops and then raised by 28% (the median by which the solid metals' calculated surface energies exceed their liquids' measured surface tensions), were 1.3 J/m² too high on average, and their differences hardly beat predicting none (1.15 against 1.26 J/m²). The work functions of 41 faces, nearly all of elements, were 0.31 eV off, and 0.11 eV too low on average. Works between other compounds, and the distance, are unchecked. About a fifth of the library was added after this comparison: most of its magnets, ordered alloys and semimetals, every crystal of over 24 atoms, and those with Pr, Nd or a noble gas.", "properties": {"work of separation": {"bar": "missed, with an error in a change of 1.18 J/m², against a bar of 0.45 and 1.44 for predicting no change", "least_change_taken_as_resolved": "1.45 J/m²"}, "contact potential": {"bar": "missed, with an error in a change of 0.41 eV, against a bar of 0.30 and 0.82 for predicting no change", "least_change_taken_as_resolved": "0.45 eV"}}}, "warnings": ["Nothing tests how far the two crystals would react in time, or whether this interface could be grown. Other faces, endings or oxygen contents can give very different values."], "caution": "Some of these results are doubtful; see the notes after them.", "substrate": {"formula": "FeCo", "space_group": "Pm-3m", "lattice_lengths_A": [2.828, 2.828, 2.828], "face": "(110)", "cells_in_the_ending": 1, "outer_planes_before_relaxing": "FeCo, FeCo at 2.0 Å", "on_the_relaxed_bare_face": "each element's outermost atom lies at a depth of 0.0 Å for Fe and 0.1 Å for Co", "bare_work_function_eV": 5.01}, "film": {"formula": "NbAu2", "space_group": "P6/mmm", "lattice_lengths_A": [4.65, 4.65, 2.733], "face": "(11-20)", "cells_in_the_ending": 1, "outer_planes_before_relaxing": "NbAu₂, NbAu₂ at 2.3 Å", "on_the_relaxed_bare_face": "each element's outermost atom lies at a depth of 0.0 Å for Au and 0.4 Å for Nb", "note": "The lattice lengths are the unstrained crystal's, and the bare levels the strained film's.", "bare_work_function_eV": 5.09}, "fit": "1 cell of NbAu₂(11-20) on 2 of FeCo(110), with [0001] along [001], in 22.6 Å² and 39 atoms; the film is strained by +3.5% and −0.7% in the plane and −0.5% along its normal", "values": {"work_of_separation_J_per_m2": 4.26, "shortest_distance_across_A": 2.64, "contact_potential_eV": 0.08}, "standard_errors": {}, "definitions": {"work_of_separation_J_per_m2": "The energy to part the interface into two relaxed slabs, with the film still strained.", "shortest_distance_across_A": "The shortest distance between an atom of the substrate and one of the film.", "contact_potential_eV": "The film's work function less the substrate's, on the bare faces that join."}, "search": ["the learned potential PET-MAD, with D3's dispersion, relaxed 32 placings, and has a work of separation of 4.80 J/m² for this one", "FeCo ends, before relaxing and in one cell of its face, in FeCo, FeCo at 2.0 Å", "NbAu₂ ends, before relaxing and in one cell of its face, in NbAu₂, NbAu₂ at 2.3 Å", "the potential has no spin, and was given Cr in place of Fe and Ni in place of Co", "in the search, ferromagnetic FeCo kept its bulk's structure throughout"], "other_endings": [], "bonding": "shortest distance across 2.64 Å (Au–Fe, the film's atom first); contacts within 1.17 times their covalent radii and 0.7 Å of both atoms' shortest: Au–Fe 17.7 per nm² at 2.64–2.98 Å, Au–Co 13.3 per nm² at 2.66–2.69 Å, Nb–Co 4.4 per nm² at 2.69 Å, Nb–Fe 8.8 per nm² at 2.74–2.75 Å", "structure": {"cell_A": [[2.828, 0.0, 0.0], [0.0, 7.999, 0.0], [0.0, 0.0, 34.56]], "symbols": "Fe Co Fe Co Fe Co Fe Co Fe Co Fe Co Fe Co Fe Co Fe Co Fe Co Fe Co Fe Co Nb Au Au Nb Au Au Nb Au Au Nb Au Au Nb Au Au", "substrate_atoms": 24, "positions_from_the_learned_potential_A": [[0.0, 2.0, 6.55], [1.41, 0.0, 6.55], [0.0, 0.0, 8.55], [1.41, 2.0, 8.55], [0.0, 2.0, 10.55], [1.41, 0.0, 10.55], [0.0, 0.0, 12.55], [1.41, 2.0, 12.55], [0.0, 2.0, 14.55], [1.41, 0.0, 14.55], [0.0, 0.0, 16.55], [1.41, 2.0, 16.55], [0.0, 6.0, 6.55], [1.41, 4.0, 6.55], [0.0, 4.0, 8.55], [1.41, 6.0, 8.55], [0.0, 6.0, 10.55], [1.41, 4.0, 10.55], [0.0, 4.0, 12.55], [1.41, 6.0, 12.55], [0.0, 6.0, 14.55], [1.41, 4.0, 14.55], [0.0, 4.0, 16.55], [1.41, 6.0, 16.55], [1.43, 4.73, 27.66], [0.02, 7.3, 28.01], [0.02, 2.17, 28.01], [1.42, 0.73, 25.67], [0.01, 3.38, 25.56], [0.01, 6.08, 25.56], [1.43, 4.73, 23.27], [0.01, 7.4, 23.27], [0.01, 2.07, 23.27], [1.43, 0.78, 21.11], [0.02, 3.42, 20.98], [0.01, 6.13, 20.88], [1.44, 4.44, 18.65], [1.42, 7.31, 18.71], [0.01, 1.86, 18.75]], "relaxed_positions_A": [[0.0, 2.0, 6.55], [1.41, 0.0, 6.55], [0.0, 0.0, 8.55], [1.41, 2.0, 8.55], [0.0, 2.0, 10.55], [1.41, 0.0, 10.55], [0.0, -0.0, 12.55], [1.41, 2.0, 12.55], [0.0, 2.0, 14.56], [1.41, -0.0, 14.56], [0.0, -0.02, 16.58], [1.42, 2.02, 16.5], [0.0, 6.0, 6.55], [1.41, 4.0, 6.55], [0.0, 4.0, 8.55], [1.41, 6.0, 8.55], [0.0, 6.0, 10.55], [1.41, 4.0, 10.55], [-0.0, 4.0, 12.55], [1.41, 6.0, 12.55], [0.0, 5.99, 14.56], [1.41, 3.99, 14.54], [0.0, 3.99, 16.56], [1.41, 5.95, 16.49], [1.43, 4.88, 27.74], [0.02, 7.44, 28.09], [0.02, 2.31, 28.09], [1.42, 0.88, 25.75], [0.01, 3.52, 25.64], [0.01, 6.22, 25.64], [1.43, 4.87, 23.35], [0.01, 7.54, 23.35], [0.01, 2.21, 23.35], [1.43, 0.93, 21.18], [0.01, 3.54, 21.06], [0.01, 6.27, 20.95], [1.43, 4.62, 18.83], [1.42, 7.43, 18.74], [0.01, 2.02, 18.76]], "largest_force_eV_per_A": 0.078}, "notes_on_the_results": {"warnings": ["The joined cell has rearranged, moving an atom of Au in NbAu₂ by 1.4 Å, and another search could end elsewhere."]}, "run_times": ["structure search with the learned potential PET-MAD and D3 (39 atoms): 119 s on 16 vCPUs (AMD EPYC).", "r²SCAN+rVV10 relaxation of a slab in our DFT code, 3 runs (15 to 39 atoms): 27 to 380 s each on 16 vCPUs (AMD EPYC, Intel Xeon).", "r²SCAN+rVV10 single point of a slab in our DFT code, 3 runs (15 to 39 atoms): 22 to 537 s each on 16 vCPUs (AMD EPYC, Intel Xeon)."]}